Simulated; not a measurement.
{"material": "amorphous La₀.₈Nb₀.₂O₁.₇ on GaN", "family": "amorphous insulators on GaN and silicon carbide", "design": {"channel": "GaN", "host": "La", "guest": "Nb", "share": 0.2, "nitrogen": 0}, "what": "one cell of amorphous La₀.₈Nb₀.₂O₁.₇", "formula": "La27Nb7O58", "method": "Quenched from the melt with the learned potential PET-MAD, which also gave the vibrations, and relaxed with its cell in r²SCAN (our DFT code). The gap with vibrations is from one snapshot, so its difference from the gap at rest is noisy. A gap is at Γ. It passes over one filled level for every 20 anions, and up to as many empty ones that are spread over fewer than ten atoms. The optical permittivity is from r²SCAN in VASP.", "check_against_measurements": {"summary": "Barriers for holes were compared with 18 photoemission values from three groups, mostly of simple oxides on GaN. A change of insulator within one group's values was 0.63 eV off, against 1.03 eV for predicting no change, but among the metal oxides alone it was hardly better than predicting no change. Barriers for electrons failed the same check (1.6 eV off, no better than no change), and oxynitrides, the interface's own dipole and the other properties are unchecked.", "properties": {"barrier for holes": {"bar": "missed, with an error in a change of 0.63 eV, where 0.5 was allowed and predicting no change gives 1.03", "least_change_taken_as_resolved": "0.65 eV"}}, "failed": {"barrier for electrons": "an error in a change of 1.63 eV, against a bar of 0.50 and 1.60 for predicting no change"}}, "known_limit": "Against 12 measured cases on GaN and SiC, ten of this method's conduction edges were within about 0.8 eV, as often high as low. MgO's was about 3 eV too low, and that of an oxide of Al and Ti 1.5 eV too high. So a change in the barrier for electrons between insulators was no better than predicting none.", "caveats": ["By our own rule, a cell is partly crystallised if its cations' strongest Bragg peak is over half a perfect crystal's. Glassy ones have 0.15 to 0.4 of it, and some lie between.", "The hybrid's gaps of these glasses can miss those of real films by about 2 eV either way. Silica's is 9.9 eV against a measured 8.9 (Afanas'ev and Stesmans, 2000), and MgO's barriers on GaN are 2.3 eV for holes and 0.1 for electrons, against a measured 1.2 and 2.8 (Supardan and colleagues, 2019)."], "quench_ps": 13.8, "partly_crystallised": true, "density_g_cm3": 5.573, "optical_permittivity_zz": 4.021, "gap_ev": {"r2scan": 3.815, "hse06": 4.821, "dielectric_dependent_pbe0": 5.557, "dielectric_dependent_pbe0_with_vibrations": 5.366}, "cations": {"La": {"anions_around": 6.556, "median_bond_angstrom": 2.467}, "Nb": {"anions_around": 5.0, "median_bond_angstrom": 1.897}}, "largest_force_left_ev_angstrom": 0.238, "structure_from_learned_potential": {"lattice_angstrom": [[11.656, 0.0, 0.0], [0.0, 11.656, 0.0], [0.0, 0.0, 11.656]], "sites_fractional": [["O", 0.3144, 0.2682, 0.0668], ["La", 0.9987, 0.6612, 0.3918], ["O", 0.948, 0.718, 0.9641], ["O", 0.2253, 0.5018, 0.7555], ["La", 0.4809, 0.5922, 0.0638], ["O", 0.0833, 0.3048, 0.0132], ["O", 0.1507, 0.226, 0.2561], ["O", 0.8095, 0.0052, 0.4281], ["La", 0.5431, 0.8926, 0.183], ["O", 0.415, 0.0109, 0.0735], ["La", 0.1992, 0.6916, 0.7059], ["La", 0.5446, 0.1527, 0.7211], ["O", 0.7812, 0.8495, 0.7839], ["O", 0.3717, 0.5388, 0.5093], ["Nb", 0.6506, 0.406, 0.906], ["La", 0.4841, 0.1871, 0.1266], ["O", 0.5812, 0.0256, 0.5722], ["La", 0.2362, 0.0885, 0.7252], ["O", 0.2714, 0.7864, 0.5018], ["O", 0.8938, 0.0858, 0.8915], ["O", 0.6194, 0.5156, 0.5091], ["O", 0.9935, 0.4907, 0.8645], ["La", 0.2721, 0.1777, 0.3992], ["O", 0.885, 0.3235, 0.1573], ["O", 0.6887, 0.5276, 0.7706], ["La", 0.1366, 0.6851, 0.0823], ["La", 0.6471, 0.1218, 0.4105], ["O", 0.6186, 0.2872, 0.0126], ["O", 0.2171, 0.0084, 0.2963], ["Nb", 0.963, 0.1605, 0.7703], ["O", 0.6597, 0.3056, 0.7766], ["La", 0.36, 0.881, 0.9238], ["La", 0.0546, 0.4163, 0.675], ["O", 0.1807, 0.0111, 0.9066], ["La", 0.7441, 0.392, 0.6094], ["O", 0.2836, 0.5329, 0.0516], ["O", 0.0291, 0.8816, 0.4414], ["La", 0.3572, 0.6891, 0.3265], ["O", 0.5074, 0.5653, 0.2606], ["O", 0.1856, 0.3345, 0.5326], ["O", 0.4952, 0.8251, 0.3684], ["O", 0.6411, 0.0503, 0.8926], ["Nb", 0.1845, 0.8987, 0.4117], ["La", 0.7929, 0.1545, 0.0543], ["O", 0.5886, 0.7377, 0.5932], ["O", 0.0053, 0.5193, 0.1061], ["O", 0.7116, 0.7883, 0.2295], ["O", 0.6607, 0.3241, 0.2679], ["O", 0.8397, 0.7463, 0.4711], ["La", 0.819, 0.6687, 0.1097], ["O", 0.3638, 0.2362, 0.7581], ["La", 0.6612, 0.6877, 0.4098], ["La", 0.8603, 0.6405, 0.7831], ["O", 0.2494, 0.0128, 0.5259], ["O", 0.5744, 0.8077, 0.9635], ["O", 0.4034, 0.9894, 0.7563], ["O", 0.172, 0.5443, 0.3266], ["O", 0.4602, 0.1777, 0.3264], ["O", 0.8913, 0.2577, 0.6718], ["La", 0.5125, 0.5874, 0.6841], ["La", 0.2981, 0.3727, 0.8871], ["O", 0.184, 0.7815, 0.2917], ["O", 0.0135, 0.0312, 0.6929], ["Nb", 0.964, 0.4052, 0.9964], ["La", 0.871, 0.9018, 0.5818], ["La", 0.5121, 0.3971, 0.3903], ["La", 0.1542, 0.1007, 0.1078], ["O", 0.3879, 0.7387, 0.7428], ["La", 0.0088, 0.8889, 0.884], ["O", 0.1852, 0.7705, 0.9125], ["O", 0.8186, 0.5469, 0.2948], ["O", 0.1003, 0.2401, 0.7896], ["La", 0.4498, 0.8771, 0.5846], ["O", 0.8991, 0.5235, 0.6334], ["O", 0.9628, 0.0546, 0.1327], ["Nb", 0.8069, 0.3854, 0.283], ["O", 0.3886, 0.7534, 0.1267], ["O", 0.6694, 0.062, 0.1958], ["O", 0.5944, 0.2691, 0.5358], ["O", 0.4931, 0.4607, 0.8929], ["O", 0.831, 0.3349, 0.9347], ["La", 0.1935, 0.3965, 0.179], ["O", 0.1229, 0.5668, 0.5441], ["O", 0.8481, 0.3292, 0.4212], ["La", 0.8701, 0.9291, 0.2563], ["O", 0.007, 0.777, 0.7152], ["O", 0.6941, 0.531, 0.0107], ["Nb", 0.2335, 0.4723, 0.4645], ["O", 0.316, 0.3772, 0.3484], ["O", 0.7939, 0.9049, 0.0284], ["Nb", 0.6934, 0.9029, 0.9086], ["O", 0.9664, 0.7481, 0.2154]]}, "structure_after_r2scan": {"lattice_angstrom": [[11.835, 0.194, -0.262], [0.194, 12.019, 0.063], [-0.262, 0.063, 11.172]], "sites_fractional": [["O", 0.3741, 0.3808, 0.0474], ["La", 0.9659, 0.5991, 0.4157], ["O", 0.948, 0.7158, 0.9642], ["O", 0.2365, 0.5049, 0.7831], ["La", 0.4784, 0.5599, 0.1051], ["O", 0.0667, 0.2939, 0.0236], ["O", 0.2601, 0.2132, 0.1818], ["O", 0.7807, 0.9699, 0.4162], ["La", 0.5574, 0.8994, 0.1893], ["O", 0.4314, 0.0134, 0.0697], ["La", 0.2169, 0.6867, 0.7018], ["La", 0.545, 0.1553, 0.722], ["O", 0.8104, 0.8462, 0.7804], ["O", 0.3614, 0.5425, 0.5119], ["Nb", 0.6707, 0.4061, 0.9123], ["La", 0.4702, 0.1967, 0.1264], ["O", 0.5659, 0.0372, 0.57], ["La", 0.232, 0.0895, 0.728], ["O", 0.2649, 0.7966, 0.4937], ["O", 0.9136, 0.0717, 0.9001], ["O", 0.6254, 0.524, 0.5442], ["O", 0.9767, 0.476, 0.8669], ["La", 0.2887, 0.1781, 0.3901], ["O", 0.8534, 0.3141, 0.1457], ["O", 0.7322, 0.5262, 0.7957], ["La", 0.1163, 0.6861, 0.1029], ["La", 0.6545, 0.1294, 0.4163], ["O", 0.6108, 0.2805, 0.9881], ["O", 0.1755, 0.0391, 0.3006], ["Nb", 0.9359, 0.1357, 0.7536], ["O", 0.5892, 0.3599, 0.7658], ["La", 0.3683, 0.8716, 0.9328], ["La", 0.0819, 0.4117, 0.6998], ["O", 0.182, 0.0084, 0.9126], ["La", 0.7451, 0.3807, 0.619], ["O", 0.2848, 0.5841, 0.1494], ["O", 0.0226, 0.8935, 0.4353], ["La", 0.3542, 0.7054, 0.323], ["O", 0.517, 0.5877, 0.311], ["O", 0.1932, 0.3323, 0.5335], ["O", 0.4945, 0.831, 0.3736], ["O", 0.663, 0.0493, 0.8719], ["Nb", 0.1728, 0.9116, 0.4048], ["La", 0.7807, 0.1394, 0.0481], ["O", 0.6065, 0.7609, 0.6094], ["O", 0.9948, 0.5041, 0.108], ["O", 0.7176, 0.7773, 0.2354], ["O", 0.5942, 0.3841, 0.2183], ["O", 0.848, 0.7119, 0.5218], ["La", 0.8154, 0.6643, 0.1043], ["O", 0.3574, 0.2294, 0.7525], ["La", 0.6577, 0.692, 0.4212], ["La", 0.8837, 0.6365, 0.7504], ["O", 0.2535, 0.0165, 0.5219], ["O", 0.5908, 0.8076, 0.9114], ["O", 0.3987, 0.9924, 0.7596], ["O", 0.1378, 0.5194, 0.3271], ["O", 0.4691, 0.1775, 0.3337], ["O", 0.811, 0.1781, 0.6582], ["La", 0.5526, 0.6205, 0.7191], ["La", 0.3863, 0.3928, 0.8445], ["O", 0.1903, 0.821, 0.2619], ["O", 0.0067, 0.0124, 0.6881], ["Nb", 0.9457, 0.3928, 0.0045], ["La", 0.8726, 0.8918, 0.5787], ["La", 0.5106, 0.4118, 0.4157], ["La", 0.1284, 0.096, 0.0957], ["O", 0.3943, 0.7452, 0.7433], ["La", 0.0248, 0.8771, 0.8748], ["O", 0.1913, 0.769, 0.9246], ["O", 0.7977, 0.538, 0.2949], ["O", 0.0594, 0.2269, 0.7546], ["La", 0.4483, 0.8873, 0.5858], ["O", 0.9149, 0.4851, 0.6061], ["O", 0.9484, 0.0545, 0.1495], ["Nb", 0.7511, 0.3973, 0.2411], ["O", 0.4408, 0.7593, 0.1165], ["O", 0.656, 0.0903, 0.1923], ["O", 0.5886, 0.2728, 0.5464], ["O", 0.5341, 0.5167, 0.9136], ["O", 0.8195, 0.3201, 0.9022], ["La", 0.2116, 0.4025, 0.1559], ["O", 0.1273, 0.5589, 0.557], ["O", 0.7599, 0.3216, 0.3865], ["La", 0.8789, 0.9103, 0.2571], ["O", 0.0292, 0.7656, 0.7087], ["O", 0.7312, 0.4881, 0.0564], ["Nb", 0.2303, 0.4681, 0.4611], ["O", 0.3187, 0.38, 0.3456], ["O", 0.7816, 0.9043, 0.0404], ["Nb", 0.7075, 0.9007, 0.8919], ["O", 0.9607, 0.7207, 0.2344]]}, "run_times": ["r²SCAN and HSE06 on the channel's crystal in our DFT code (4 atoms): 11 s on 16 vCPUs (Intel Xeon).", "melt, quench and vibrations of the glass with PET-MAD, 6 runs (92 atoms): 1,123 to 1,785 s each on 4 vCPUs (AMD EPYC, Intel Xeon).", "r²SCAN relaxation of the glass in our DFT code, 6 runs (92 atoms): 192 to 1,268 s each on 16 vCPUs (AMD EPYC, Intel Xeon).", "levels of the glass in our DFT code, once with HSE06 and twice with dielectric-dependent PBE0, 6 runs (92 atoms): 231 to 415 s each on 16 vCPUs (AMD EPYC, Intel Xeon).", "melt and quench of the insulator on the channel with PET-MAD, 10 runs (274 atoms): 575 to 4,287 s each on 16 vCPUs (AMD EPYC, Intel Xeon).", "r²SCAN relaxation of the stack in our DFT code, 10 runs (364 atoms): 432 to 1,181 s each on 16 vCPUs (AMD EPYC, Intel Xeon)."]}